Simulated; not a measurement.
{"formula": "La2Pd3PtSi4", "space_group": "P-4m2", "property": "orbital make-up of the electronic states", "method": {"name": "r²SCAN, with Löwdin's projections of the states", "program": "our DFT code", "known_error": "In our tests on 61 crystals, our DFT code and VASP agreed within 0.05 eV on a centre and 1 point on a share nine times in ten, but another choice of orbitals often changes a share by 10 to 60% of itself, and typically moves a centre by 0.1 eV, or by 0.3 for an early metal's d and 0.7 for a metal's p."}, "notes": ["Our DFT code projects the states on free atoms' orbitals, made orthogonal by Löwdin's method, and our own script averages over energy, so counts and shares are approximate.", "A shell's centre is the mean energy of the middle 80% of its filled states, over all its element's atoms, and its marks are the means around their 10% and 90% points. Its count includes its share of the bonds, so a formally empty shell has one too.", "Energies are from the Fermi level, and states are counted down to −12 eV, or −17 for La 5d and Si 3p. A shell may have gaps between its marks, so its centre is a mean and needn't be a level. Weight in a distant band can pull a mark far out, and the centre too.", "Densities of states are of both spins, and are converged to about 5%, except beside narrow peaks and in dips. Those at the Fermi level are averaged over about 0.1 eV, so beside a steep edge they take in its tail.", "The rest of the states lies in shells that aren't named, such as most elements' outer s, or in no orbital, as between the atoms. Most metals' empty p shells aren't projected on, so their neighbours' counts and shares take in part of that weight.", "The d shell of La is wide enough to take in part of the neighbours' states, so its weight in the filled states and at the Fermi level can be too high.", "The f shell of La is empty in the free atom, so its count is mixed in from other states, and its weight in the filled states and at the Fermi level depends much on the projection.", "These states are calculated without spin–orbit coupling, which would split Pt 5d."], "structure": {"cell": {"a": 4.283, "c": 9.988}, "sites": [["La", "2g", 0, 0.5, 0.2556], ["Pd", "1a", 0, 0, 0], ["Pd", "2g", 0, 0.5, 0.6211], ["Pt", "1b", 0.5, 0.5, 0], ["Si", "1c", 0.5, 0.5, 0.5], ["Si", "1d", 0, 0, 0.5], ["Si", "2g", 0, 0.5, 0.8724]], "relaxed_in": "r²SCAN", "starting_structure": "a calculated one from the Alexandria database"}, "values": {"filled_shells": {"La 5d": {"electrons_per_atom": 2.2, "centre_eV": -2.71, "lower_mark_eV": -7.8, "upper_mark_eV": -0.3}, "La 4f": {"electrons_per_atom": 0.2, "centre_eV": -2.19, "lower_mark_eV": -5.8, "upper_mark_eV": -0.3}, "Pd 4d": {"electrons_per_atom": 9.2, "centre_eV": -4.09, "lower_mark_eV": -5.8, "upper_mark_eV": -2.3}, "Pt 5d": {"electrons_per_atom": 8.9, "centre_eV": -4.0, "lower_mark_eV": -5.8, "upper_mark_eV": -1.9}, "Si 3p": {"electrons_per_atom": 2.8, "centre_eV": -3.46, "lower_mark_eV": -6.7, "upper_mark_eV": -0.6}}, "states_at_the_fermi_level_per_eV_per_atom": 0.51, "mean_states_per_eV_per_atom_in_ranges_from_the_fermi_level": {"−1.5 to 0 eV": 0.53, "−0.3 to 0 eV": 0.5, "0 to 0.3 eV": 0.48, "0 to 1.5 eV": 0.36}, "shares_at_the_fermi_level_percent": {"Si 3p": 34, "La 5d": 30, "Pd 4d": 14, "Pt 5d": 10, "La 4f": 3, "the rest": 9}, "states_at_the_fermi_level_per_eV_per_atom_of_its_element": {"La 5d": 0.76, "La 4f": 0.085, "Pd 4d": 0.23, "Pt 5d": 0.5, "Si 3p": 0.42}}, "ground_state": {"method": "r²SCAN", "program": "our DFT code", "energy_above_hull_meV_per_atom": 45, "magnetic_order": "none"}, "notes_on_the_results": {"notes": ["Within 1.5 eV of the Fermi level the density of states, per eV and atom and averaged over about 0.1 eV, is highest (0.68) at −0.75 eV. It stays above half of that from −2.43 to +1.03 eV, which reaches beyond those 1.5 eV. Within 1.5 eV of the Fermi level it is lowest (0.26) at the upper end of that range."]}, "run_times": {"this_property": ["Our DFT code, r²SCAN single point with density of states (10 atoms, 256 k-points, 1,575-point k-mesh for the density of states): 29 s on 16 vCPUs (AMD EPYC)."]}}